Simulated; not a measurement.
{"subject": "A step of wet etching: the B–N bond of B(NH₂)₂–NHB(NH₂)₂, attacked in water by water, with 3 further water molecules", "context": "The cluster is a free molecule that stands for one site of boron nitride, with no lattice to hold it. The etchant is met in rinses and every aqueous bath. Clusters and etchants are crossed systematically, so this needn't be a workable etch, and one step's rate isn't a film's etch rate.", "cluster_smiles": "NB(N)[NH:2][B:1](N)N", "etchant_smiles": "[OH2:3]", "numbered_atoms": "1 is the centre, 2 leaves it, and 3 or an atom like it attacks. Protons on N, O, S and halogens are free to move, so the names are of the starting forms.", "total_charge": 0, "method": {"search": "A learned potential (OrbMol-v2), with a correction for the solvent that we fitted to DFT, searched at random for the complexes, intermediates and saddles, with protons passing directly or by way of the other molecules. It kept only paths on which the named etchant breaks the named bond, though a water may bind the centre too, and which leave the cluster's other bonds whole. So an attack by another of the molecules, on another bond or on a capping group may be faster. Most of that search ran on a quicker network that we taught to copy the potential, which then refined the lowest. All structures are closed shells, so no path by way of radicals, or of the solid's own electrons and holes, was searched.", "structures_and_vibrations": "B3LYP-D4 in PySCF, in a C-PCM continuum of water with SMD's radii (but at least 2 Å for metals), then converged the lowest candidates, followed each saddle downhill to both its ends by relaxations in short steps, and gave the vibrations, by differences of its forces. Its basis is def2-SVP on H to F, and def2-TZVP on heavier atoms without the main groups' f functions, with diffuse functions on N, chalcogens and halogens. Every structure, vibration and energy here is from DFT or beyond. ", "energies": "Final energies are single points by PySCF, in the def2-TZVPD basis with density fitting, in SMD's continuum of water at 25 °C, with SMD18's radii for Br and I and at least 2 Å for each metal. Elements past Kr have def2's scalar-relativistic core potentials, and there is no other relativity, no spin–orbit coupling and no counterpoise correction. The second continuum is C-PCM, with 1.2 times the van der Waals radii (1.32 Å for H, and at least 2.4 Å for metals) and no surface tensions. The values in a vacuum are on the same structures. There most ions with two or more negative charges don't bind their last electrons, which only the basis holds in. CCSD(T) is a composite estimate of its basis limit in a vacuum, with ωB97M-V's solvation energy added: Hartree–Fock in quadruple zeta, MP2's correlation extrapolated from triple and quadruple zeta (both by PySCF), and Psi4's DLPNO-CCSD(T) less its local MP2 in triple zeta, with its normal cut-offs, but for a tight one on pairs and looser ones on triples. The bases are jun-cc-pV(n+d)Z for H, B to F and Al to Cl, cc-pwCVnZ for the d block, and aug-cc-pwCVnZ less its highest diffuse shell for the heavier p block, with core potentials from Cu on. The d block's outer cores and the heavier p block's d shells are correlated, and other cores are frozen. On 14 small reactions of ours, the local approximation was 0.014 eV (0.6% of their mean size) from canonical CCSD(T) on average, and at most 0.04 eV (3%), and bound every complex a little too weakly.", "charges_and_bond_orders": "Charges, Wiberg's bond orders (both in intrinsic atomic orbitals) and frontier levels are ωB97M-V's in SMD. Atoms are numbered by their lines in that point's own structure, and angles are in degrees.", "free_energies": "A free energy adds to each method's energy the zero-point and thermal terms of a rigid rotor and harmonic oscillator, with Grimme's free-rotor entropy for soft modes, at 1 mol/L. Each state is the lowest arrangement that was found for it, with no symmetry number or entropy of conformers, so values are for one bond. Changes of conformer and of hydrogen bonds, the moves of protons away from an intermediate's centre or within the reactants' and products' complexes, and a metal's uptake of water are all taken to be fast.", "barriers_and_rates": "The barrier is the largest rise in free energy along the path, from the separate reactants, their complex, or any intermediate that is reached before that rise's top. B3LYP-D4, with estimated thermal terms, judges which minima off the path are so reached. But where such a minimum seemed deep enough to raise the barrier, and its way in lay within about 30 kJ/mol of that top, ωB97M-V at 25 °C settles it for all methods. Every method's barrier is along the path that is lowest by ωB97M-V, which needn't be its own lowest. Rates are Eyring's, with no tunnelling or recrossing. The continuum is that of pure water at 25 °C at every temperature, which is a rough stand-in for a hot or concentrated bath, and its own entropy is counted in the energy. Bringing molecules together costs a gas's entropy here, so a barrier from the separate reactants probably grows too fast with temperature, by roughly 15 kJ/mol in 100 K, and these rates give no reliable activation energy."}, "known_errors": "These calculations missed their check against measurements, in every method. On 31 measured rates of molecules in water, ωB97M-V's barriers are 13 kJ/mol (17%) off on average, which is over a hundredfold in rate. It orders 49 of 53 clearly different pairs of molecules' rates rightly, but its differences are about as far off as the measured ones are large. Against 19 etch rates of Si, Ge and their compounds, each taken as one site's barrier, it's 27 kJ/mol (30%) off, and orders only 16 of 21 clear pairs rightly, so it doesn't predict selectivities. Its 22 activation energies are 30 kJ/mol (51%) too low on average. No molecule tested an oxidation, fluoride's attack on Si, or any bond of Si or Ge but Si–O, and nothing tested HfO₂, ZrO₂, a low-k film or any III–V compound but AlN. In our own tests, three new searches in place of the one, with an earlier and less thorough way of following them up, moved 102 barriers by 4 kJ/mol (6%) on average, 13 of them by over 10, and by at most 26. Converging and vibrating the structures again in a triple-zeta basis on every atom moved 21 smaller cases' barriers by 1.2 kJ/mol (1.4%) on average, and by at most 4. The forces leave out the grid's response. Adding it, on a finer grid, moved 34 structures' free energies by 0.3 kJ/mol on average (0.4% of a typical barrier), and by at most 3.", "separate_reactants": {"about": "The zero of every level is the cluster alone at 1 mol/L, and the etchant together with its waters at 13.8 mol/L, which is pure water's 55.3 shared among such clusters, each in the continuum.", "cluster": {"centre": "B5", "centre's_charge": 0.74, "centre's_neighbours": [{"atoms": "B5–N4", "group": "NH(B), which leaves", "length_ang": 1.448, "bond_order": 0.99, "charge": -0.86, "hydrogen_bonds_accepted": 0}, {"atoms": "B5–N6", "group": "NH₂", "length_ang": 1.434, "bond_order": 1.1, "charge": -0.85, "hydrogen_bonds_accepted": 0, "angle_from_the_leaving_atom": 119}, {"atoms": "B5–N7", "group": "NH₂", "length_ang": 1.436, "bond_order": 1.08, "charge": -0.86, "hydrogen_bonds_accepted": 0, "angle_from_the_leaving_atom": 122}], "highest_filled_eV": -8.926, "lowest_empty_eV": 0.605}, "etchant_with_its_waters": {"molecules": "4 H₂O", "highest_filled_eV": -11.552}}, "mechanism": "associative: the centre takes a new group, and the bond breaks afterwards", "lowest_path_found": [{"point": "the reactants' complex", "molecules": "B₂H₉N₅ + 4 H₂O", "free_energy_at_25_C_kJ_per_mol": {"ωB97M-V": 14.6, "PBE0-D3(BJ)": 7.4, "r²SCAN-D4": 5.7, "LC-ωPBE-D3(BJ)": 15.9, "ωB97M-V in C-PCM": 20.5}, "energy_without_thermal_terms_by_ωB97M-V_kJ_per_mol": -46.3, "centre": "B5", "centre's_charge": 0.74, "centre's_neighbours": [{"atoms": "B5–N4", "group": "NH(B), which leaves", "length_ang": 1.438, "bond_order": 1.03, "charge": -0.84, "hydrogen_bonds_accepted": 0}, {"atoms": "B5–N6", "group": "NH₂", "length_ang": 1.444, "bond_order": 1.06, "charge": -0.83, "hydrogen_bonds_accepted": 1, "angle_from_the_leaving_atom": 119}, {"atoms": "B5–N7", "group": "NH₂", "length_ang": 1.447, "bond_order": 1.04, "charge": -0.83, "hydrogen_bonds_accepted": 1, "angle_from_the_leaving_atom": 123}]}, {"point": "saddle 1", "what": "Between the two ends of its descents, B5–O9 forms.", "unstable_mode_per_cm": "218i", "that_mode_mostly_changes": ["B5–O9"], "free_energy_at_25_C_kJ_per_mol": {"ωB97M-V": 96.9, "PBE0-D3(BJ)": 90.4, "r²SCAN-D4": 82.5, "LC-ωPBE-D3(BJ)": 95.9, "ωB97M-V in C-PCM": 107.8}, "energy_without_thermal_terms_by_ωB97M-V_kJ_per_mol": 41.8, "centre": "B5", "centre's_charge": 0.76, "centre's_neighbours": [{"atoms": "B5–N4", "group": "NH(B), which leaves", "length_ang": 1.435, "bond_order": 1.04, "charge": -0.83, "hydrogen_bonds_accepted": 0}, {"atoms": "B5–N6", "group": "NH₃", "length_ang": 1.55, "bond_order": 0.74, "charge": -0.64, "hydrogen_bonds_accepted": 0, "angle_from_the_leaving_atom": 120}, {"atoms": "B5–N7", "group": "NH₂", "length_ang": 1.424, "bond_order": 1.14, "charge": -0.83, "hydrogen_bonds_accepted": 0, "angle_from_the_leaving_atom": 121}, {"atoms": "B5–O9", "group": "OH", "length_ang": 2.304, "bond_order": 0.19, "charge": -0.91, "hydrogen_bonds_accepted": 2, "angle_from_the_leaving_atom": 101}]}, {"point": "intermediate 1", "what": "an adduct", "molecules": "B₂H₁₁N₅O + 3 H₂O", "free_energy_at_25_C_kJ_per_mol": {"ωB97M-V": 18.5, "PBE0-D3(BJ)": 11.4, "r²SCAN-D4": 10.6, "LC-ωPBE-D3(BJ)": 12.3, "ωB97M-V in C-PCM": 23.8}, "energy_without_thermal_terms_by_ωB97M-V_kJ_per_mol": -43.8, "centre": "B5", "centre's_charge": 0.78, "centre's_neighbours": [{"atoms": "B5–N4", "group": "NH(B), which leaves", "length_ang": 1.509, "bond_order": 0.85, "charge": -0.87, "hydrogen_bonds_accepted": 0}, {"atoms": "B5–N6", "group": "NH₃", "length_ang": 1.635, "bond_order": 0.61, "charge": -0.66, "hydrogen_bonds_accepted": 0, "angle_from_the_leaving_atom": 110}, {"atoms": "B5–N7", "group": "NH₂", "length_ang": 1.539, "bond_order": 0.84, "charge": -0.84, "hydrogen_bonds_accepted": 1, "angle_from_the_leaving_atom": 110}, {"atoms": "B5–O11", "group": "OH", "length_ang": 1.48, "bond_order": 0.81, "charge": -0.81, "hydrogen_bonds_accepted": 0, "angle_from_the_leaving_atom": 114}]}, {"point": "saddle 2", "what": "Between the two ends of its descents, H23 moves from O9 to N4.", "unstable_mode_per_cm": "1029i", "that_mode_mostly_changes": ["O9–H23", "N4–H23"], "free_energy_at_25_C_kJ_per_mol": {"ωB97M-V": 46.6, "PBE0-D3(BJ)": 34.8, "r²SCAN-D4": 27.8, "LC-ωPBE-D3(BJ)": 36.5, "ωB97M-V in C-PCM": 57.0}, "energy_without_thermal_terms_by_ωB97M-V_kJ_per_mol": -10.7, "note": "By ωB97M-V, with the thermal terms, it lies under a neighbouring minimum, and so is no barrier from that side.", "centre": "B5", "centre's_charge": 0.79, "centre's_neighbours": [{"atoms": "B5–N4", "group": "NH₂(B), which leaves", "length_ang": 1.573, "bond_order": 0.72, "charge": -0.8, "hydrogen_bonds_accepted": 0}, {"atoms": "B5–N6", "group": "NH₃", "length_ang": 1.643, "bond_order": 0.62, "charge": -0.65, "hydrogen_bonds_accepted": 0, "angle_from_the_leaving_atom": 106}, {"atoms": "B5–N7", "group": "NH₂", "length_ang": 1.516, "bond_order": 0.87, "charge": -0.86, "hydrogen_bonds_accepted": 1, "angle_from_the_leaving_atom": 112}, {"atoms": "B5–O8", "group": "OH", "length_ang": 1.446, "bond_order": 0.88, "charge": -0.81, "hydrogen_bonds_accepted": 0, "angle_from_the_leaving_atom": 112}], "other_changing_bonds": [{"atoms": "N4–H23", "length_ang": 1.263, "bond_order": 0.43}, {"atoms": "O9–H23", "length_ang": 1.26, "bond_order": 0.4}]}, {"point": "intermediate 2", "what": "an adduct", "molecules": "B₂H₁₂N₅O⁺ + OH⁻ + 2 H₂O", "free_energy_at_25_C_kJ_per_mol": {"ωB97M-V": 48.0, "PBE0-D3(BJ)": 38.9, "r²SCAN-D4": 33.7, "LC-ωPBE-D3(BJ)": 39.0, "ωB97M-V in C-PCM": 61.3}, "energy_without_thermal_terms_by_ωB97M-V_kJ_per_mol": -19.3, "centre": "B5", "centre's_charge": 0.8, "centre's_neighbours": [{"atoms": "B5–N4", "group": "NH₂(B), which leaves", "length_ang": 1.614, "bond_order": 0.65, "charge": -0.73, "hydrogen_bonds_accepted": 0}, {"atoms": "B5–N6", "group": "NH₃", "length_ang": 1.628, "bond_order": 0.63, "charge": -0.65, "hydrogen_bonds_accepted": 0, "angle_from_the_leaving_atom": 105}, {"atoms": "B5–N7", "group": "NH₂", "length_ang": 1.507, "bond_order": 0.89, "charge": -0.87, "hydrogen_bonds_accepted": 1, "angle_from_the_leaving_atom": 110}, {"atoms": "B5–O8", "group": "OH", "length_ang": 1.431, "bond_order": 0.91, "charge": -0.81, "hydrogen_bonds_accepted": 0, "angle_from_the_leaving_atom": 111}]}, {"point": "saddle 3", "what": "Between the two ends of its descents, H21 moves from N6 to O11.", "unstable_mode_per_cm": "988i", "that_mode_mostly_changes": ["O11–H21", "N6–H21"], "free_energy_at_25_C_kJ_per_mol": {"ωB97M-V": 46.4, "PBE0-D3(BJ)": 33.1, "r²SCAN-D4": 29.2, "LC-ωPBE-D3(BJ)": 33.4, "ωB97M-V in C-PCM": 61.9}, "energy_without_thermal_terms_by_ωB97M-V_kJ_per_mol": -4.6, "note": "By ωB97M-V, with the thermal terms, it lies under a neighbouring minimum, and so is no barrier from that side.", "centre": "B5", "centre's_charge": 0.8, "centre's_neighbours": [{"atoms": "B5–N4", "group": "NH₂(B), which leaves", "length_ang": 1.636, "bond_order": 0.61, "charge": -0.71, "hydrogen_bonds_accepted": 0}, {"atoms": "B5–N6", "group": "NH₃", "length_ang": 1.568, "bond_order": 0.73, "charge": -0.76, "hydrogen_bonds_accepted": 0, "angle_from_the_leaving_atom": 106}, {"atoms": "B5–N7", "group": "NH₂", "length_ang": 1.522, "bond_order": 0.87, "charge": -0.84, "hydrogen_bonds_accepted": 1, "angle_from_the_leaving_atom": 108}, {"atoms": "B5–O8", "group": "OH", "length_ang": 1.452, "bond_order": 0.87, "charge": -0.79, "hydrogen_bonds_accepted": 0, "angle_from_the_leaving_atom": 109}], "other_changing_bonds": [{"atoms": "N6–H21", "length_ang": 1.266, "bond_order": 0.46}, {"atoms": "O11–H21", "length_ang": 1.25, "bond_order": 0.4}]}, {"point": "intermediate 3", "what": "an adduct", "molecules": "B₂H₁₁N₅O + 3 H₂O", "free_energy_at_25_C_kJ_per_mol": {"ωB97M-V": 37.9, "PBE0-D3(BJ)": 32.7, "r²SCAN-D4": 30.8, "LC-ωPBE-D3(BJ)": 30.9, "ωB97M-V in C-PCM": 54.6}, "energy_without_thermal_terms_by_ωB97M-V_kJ_per_mol": -25.4, "centre": "B5", "centre's_charge": 0.77, "centre's_neighbours": [{"atoms": "B5–N4", "group": "NH₂(B), which leaves", "length_ang": 1.656, "bond_order": 0.58, "charge": -0.7, "hydrogen_bonds_accepted": 0}, {"atoms": "B5–N6", "group": "NH₂", "length_ang": 1.521, "bond_order": 0.87, "charge": -0.85, "hydrogen_bonds_accepted": 1, "angle_from_the_leaving_atom": 106}, {"atoms": "B5–N7", "group": "NH₂", "length_ang": 1.527, "bond_order": 0.86, "charge": -0.84, "hydrogen_bonds_accepted": 1, "angle_from_the_leaving_atom": 107}, {"atoms": "B5–O8", "group": "OH", "length_ang": 1.483, "bond_order": 0.8, "charge": -0.76, "hydrogen_bonds_accepted": 1, "angle_from_the_leaving_atom": 106}]}, {"point": "saddle 4", "what": "Between the two ends of its descents, B5–N4 breaks.", "unstable_mode_per_cm": "249i", "that_mode_mostly_changes": ["N4–B5"], "free_energy_at_25_C_kJ_per_mol": {"ωB97M-V": 39.8, "PBE0-D3(BJ)": 34.4, "r²SCAN-D4": 31.6, "LC-ωPBE-D3(BJ)": 36.7, "ωB97M-V in C-PCM": 45.6}, "energy_without_thermal_terms_by_ωB97M-V_kJ_per_mol": -7.2, "centre": "B5", "centre's_charge": 0.81, "centre's_neighbours": [{"atoms": "B5–N4", "group": "NH₂(B), which leaves", "length_ang": 2.084, "bond_order": 0.28, "charge": -0.78, "hydrogen_bonds_accepted": 0}, {"atoms": "B5–N6", "group": "NH₂", "length_ang": 1.479, "bond_order": 0.94, "charge": -0.83, "hydrogen_bonds_accepted": 1, "angle_from_the_leaving_atom": 103}, {"atoms": "B5–N7", "group": "NH₂", "length_ang": 1.482, "bond_order": 0.93, "charge": -0.85, "hydrogen_bonds_accepted": 1, "angle_from_the_leaving_atom": 102}, {"atoms": "B5–O8", "group": "OH", "length_ang": 1.415, "bond_order": 0.93, "charge": -0.76, "hydrogen_bonds_accepted": 0, "angle_from_the_leaving_atom": 98}]}, {"point": "the products' complex", "molecules": "BH₆N₃ + BH₅N₂O + 3 H₂O", "free_energy_at_25_C_kJ_per_mol": {"ωB97M-V": -12.0, "PBE0-D3(BJ)": -19.4, "r²SCAN-D4": -22.2, "LC-ωPBE-D3(BJ)": -11.9, "ωB97M-V in C-PCM": -7.8}, "energy_without_thermal_terms_by_ωB97M-V_kJ_per_mol": -73.6, "centre": "B5", "centre's_charge": 0.81, "centre's_neighbours": [{"atoms": "B5–N4", "group": "NH₂(B), which leaves", "length_ang": 4.682, "bond_order": 0, "charge": -0.84, "hydrogen_bonds_accepted": 1}, {"atoms": "B5–N6", "group": "NH₂", "length_ang": 1.444, "bond_order": 1.01, "charge": -0.86, "hydrogen_bonds_accepted": 1}, {"atoms": "B5–N7", "group": "NH₂", "length_ang": 1.418, "bond_order": 1.12, "charge": -0.85, "hydrogen_bonds_accepted": 0}, {"atoms": "B5–O9", "group": "OH", "length_ang": 1.389, "bond_order": 0.97, "charge": -0.73, "hydrogen_bonds_accepted": 1}]}], "barrier": {"at_25_C_kJ_per_mol": {"ωB97M-V": 96.9, "PBE0-D3(BJ)": 90.4, "r²SCAN-D4": 82.5, "LC-ωPBE-D3(BJ)": 95.9, "ωB97M-V in C-PCM": 107.8}, "range_over_the_methods_kJ_per_mol": 25.3, "that_range_as_percent_of_ωB97M-V's_barrier": 26, "by_ωB97M-V_it_runs": "from the separate reactants to saddle 1", "its_parts_by_ωB97M-V_kJ_per_mol": {"energy_in_a_vacuum": 94.1, "the_continuum": -52.3, "zero_point_energy": 8.7, "thermal_enthalpy": -3.6, "minus_T_times_entropy": 50.0}, "the_same_rise_by_the_structures'_B3LYP-D4_kJ_per_mol": 90.3}, "rates": [{"celsius": 25, "barrier_by_ωB97M-V_kJ_per_mol": 96.9, "log10_of_the_rate_per_second_in_pure_water": {"ωB97M-V": -4.2, "PBE0-D3(BJ)": -3.0, "r²SCAN-D4": -1.7, "LC-ωPBE-D3(BJ)": -4.0, "ωB97M-V in C-PCM": -6.1}}, {"celsius": 80, "barrier_by_ωB97M-V_kJ_per_mol": 106.8, "log10_of_the_rate_per_second_in_pure_water": {"ωB97M-V": -2.9, "PBE0-D3(BJ)": -2.0, "r²SCAN-D4": -0.8, "LC-ωPBE-D3(BJ)": -2.8, "ωB97M-V in C-PCM": -4.5}}, {"celsius": 160, "barrier_by_ωB97M-V_kJ_per_mol": 121.3, "log10_of_the_rate_per_second_in_pure_water": {"ωB97M-V": -1.7, "PBE0-D3(BJ)": -0.9, "r²SCAN-D4": 0.1, "LC-ωPBE-D3(BJ)": -1.5, "ωB97M-V in C-PCM": -3.0}}], "another_path": {"mechanism": "associative: the centre takes a new group, and the bond breaks afterwards", "points": ["the reactants' complex", {"point": "saddle 5", "what": "Between the two ends of its descents, B5–O8 forms.", "unstable_mode_per_cm": "233i", "that_mode_mostly_changes": ["B5–O8"], "free_energy_at_25_C_kJ_per_mol": {"ωB97M-V": 97.4, "PBE0-D3(BJ)": 93.5, "r²SCAN-D4": 89.2, "LC-ωPBE-D3(BJ)": 99.1, "ωB97M-V in C-PCM": 96.8}, "energy_without_thermal_terms_by_ωB97M-V_kJ_per_mol": 41.5, "centre": "B5", "centre's_charge": 0.75, "centre's_neighbours": [{"atoms": "B5–N4", "group": "NH(B), which leaves", "length_ang": 1.47, "bond_order": 0.95, "charge": -0.84, "hydrogen_bonds_accepted": 0}, {"atoms": "B5–N6", "group": "NH₂", "length_ang": 1.484, "bond_order": 0.97, "charge": -0.88, "hydrogen_bonds_accepted": 0, "angle_from_the_leaving_atom": 117}, {"atoms": "B5–N7", "group": "NH₂", "length_ang": 1.521, "bond_order": 0.87, "charge": -0.84, "hydrogen_bonds_accepted": 1, "angle_from_the_leaving_atom": 113}, {"atoms": "B5–O8", "group": "OH₂", "length_ang": 1.925, "bond_order": 0.33, "charge": -0.69, "hydrogen_bonds_accepted": 0, "angle_from_the_leaving_atom": 106}]}, {"point": "intermediate 4", "what": "an adduct", "molecules": "B₂H₁₁N₅O + 3 H₂O", "free_energy_at_25_C_kJ_per_mol": {"ωB97M-V": 94.9, "PBE0-D3(BJ)": 87.8, "r²SCAN-D4": 83.0, "LC-ωPBE-D3(BJ)": 92.8, "ωB97M-V in C-PCM": 97.3}, "energy_without_thermal_terms_by_ωB97M-V_kJ_per_mol": 32.1, "centre": "B5", "centre's_charge": 0.74, "centre's_neighbours": [{"atoms": "B5–N4", "group": "NH(B), which leaves", "length_ang": 1.49, "bond_order": 0.91, "charge": -0.85, "hydrogen_bonds_accepted": 0}, {"atoms": "B5–N6", "group": "NH₂", "length_ang": 1.528, "bond_order": 0.87, "charge": -0.85, "hydrogen_bonds_accepted": 1, "angle_from_the_leaving_atom": 111}, {"atoms": "B5–N7", "group": "NH₂", "length_ang": 1.524, "bond_order": 0.87, "charge": -0.84, "hydrogen_bonds_accepted": 1, "angle_from_the_leaving_atom": 116}, {"atoms": "B5–O8", "group": "OH₂", "length_ang": 1.712, "bond_order": 0.47, "charge": -0.63, "hydrogen_bonds_accepted": 0, "angle_from_the_leaving_atom": 109}]}, {"point": "saddle 6", "what": "Between the two ends of its descents, H22 moves from O8 to O11, H24 moves from O11 to O9 and H28 moves from O9 to N7.", "unstable_mode_per_cm": "1029i", "that_mode_mostly_changes": ["N7–H28", "O9–H28"], "free_energy_at_25_C_kJ_per_mol": {"ωB97M-V": 101.6, "PBE0-D3(BJ)": 88.0, "r²SCAN-D4": 81.7, "LC-ωPBE-D3(BJ)": 94.7, "ωB97M-V in C-PCM": 102.5}, "energy_without_thermal_terms_by_ωB97M-V_kJ_per_mol": 48.3, "centre": "B5", "centre's_charge": 0.75, "centre's_neighbours": [{"atoms": "B5–N4", "group": "NH(B), which leaves", "length_ang": 1.498, "bond_order": 0.89, "charge": -0.86, "hydrogen_bonds_accepted": 0}, {"atoms": "B5–N6", "group": "NH₂", "length_ang": 1.51, "bond_order": 0.92, "charge": -0.89, "hydrogen_bonds_accepted": 0, "angle_from_the_leaving_atom": 114}, {"atoms": "B5–N7", "group": "NH₂", "length_ang": 1.566, "bond_order": 0.76, "charge": -0.76, "hydrogen_bonds_accepted": 1, "angle_from_the_leaving_atom": 109}, {"atoms": "B5–O8", "group": "OH₂", "length_ang": 1.626, "bond_order": 0.55, "charge": -0.62, "hydrogen_bonds_accepted": 0, "angle_from_the_leaving_atom": 111}], "other_changing_bonds": [{"atoms": "N7–H28", "length_ang": 1.303, "bond_order": 0.43}, {"atoms": "O9–H28", "length_ang": 1.217, "bond_order": 0.43}]}, "intermediate 1", "saddle 2", "intermediate 2", "saddle 3", "intermediate 3", "saddle 4", "the products' complex"], "barrier_at_25_C_kJ_per_mol": {"ωB97M-V": 101.6, "PBE0-D3(BJ)": 93.5, "r²SCAN-D4": 89.2, "LC-ωPBE-D3(BJ)": 99.1, "ωB97M-V in C-PCM": 102.5}}, "net_reaction": {"about": "That bond's reaction with the neutral reagent, between separate molecules in the continuum with no explicit water, each at 1 mol/L but for water, which is pure. Against eight measured equilibria, ωB97M-V's net reactions are 28 kJ/mol (109%) too favourable for the four in which HF replaces a borate's OH, and 6 (47%) off on average for the rest.", "smiles": "NB(N)NB(N)N + O >> NB(N)N + NB(N)O", "free_energy_at_25_C_kJ_per_mol": {"ωB97M-V": -46.8, "PBE0-D3(BJ)": -45.0, "r²SCAN-D4": -47.7, "LC-ωPBE-D3(BJ)": -47.4, "CCSD(T)": -43.5, "ωB97M-V in C-PCM": -50.6}, "energy_without_thermal_terms_by_ωB97M-V_kJ_per_mol": -21.9}, "other_saddles_or_held_points": {"about": "These are the structures' own B3LYP-D4 energies, with no thermal terms, above the reactants' complex. None is on the paths above.", "list": [{"between": ["the reactants' complex", "intermediate 3"], "is_a_saddle": true, "energy_kJ_per_mol": 105.3, "changing_bonds_ang": ["B–O 2.22"]}]}, "starts_in_the_search": 8274, "series": ["B–NHB(NH₂)₂, with NH₂ or OH on the centre, in which what changes is the number of OH groups on the centre", "B(NH₂)₂–NHB(NH₂)₂ with each etchant"], "structures_ang": {"the separate cluster": ["N 0.406 -1.897 -0.592", "B -0.606 -0.896 -0.780", "N -1.677 -1.149 -1.700", "N -0.574 0.367 -0.072", "B 0.423 1.013 0.757", "N 0.056 2.185 1.498", "N 1.764 0.510 0.863", "H 0.322 -2.810 -1.028", "H 1.022 -1.903 0.212", "H -2.373 -0.453 -1.943", "H -1.787 -2.027 -2.196", "H -1.427 0.912 -0.179", "H -0.893 2.539 1.538", "H 0.712 2.712 2.063", "H 2.472 1.025 1.376", "H 2.160 -0.128 0.183"], "the reactants' complex": ["N 0.037 0.636 3.169", "B 0.342 0.866 1.794", "N -0.219 2.035 1.150", "N 1.122 -0.116 1.073", "B 1.669 -0.194 -0.255", "N 2.082 -1.480 -0.768", "N 1.727 0.946 -1.143", "O -0.518 -2.014 -1.978", "O -2.087 -1.893 0.273", "O -0.897 0.736 -2.402", "O -2.518 0.846 -0.112", "H 0.358 -0.180 3.678", "H -0.533 1.266 3.723", "H -0.540 2.802 1.737", "H 0.146 2.380 0.269", "H 1.264 -0.971 1.609", "H 2.734 -1.529 -1.547", "H 2.201 -2.262 -0.129", "H 2.299 0.857 -1.981", "H 1.829 1.878 -0.751", "H 0.391 -1.943 -1.600", "H -0.709 -1.089 -2.262", "H -2.872 -2.446 0.144", "H -1.540 -2.026 -0.543", "H -1.533 0.836 -1.655", "H -0.016 0.898 -1.987", "H -2.430 -0.115 0.089", "H -1.789 1.273 0.403"], "saddle 1": ["N 2.049 0.051 -1.942", "B 2.142 -0.941 -0.888", "N 3.427 -1.431 -0.513", "N 0.974 -1.416 -0.177", "B -0.371 -0.945 0.001", "N -0.961 0.082 -0.998", "N -1.342 -1.728 0.688", "O 1.345 2.359 -0.244", "O -0.041 0.855 1.401", "O -3.522 0.867 -0.020", "O -2.328 1.444 2.314", "H 1.237 0.068 -2.552", "H 2.892 0.235 -2.482", "H 3.579 -2.034 0.288", "H 4.278 -1.189 -1.009", "H 1.192 -2.178 0.463", "H -0.384 0.926 -1.072", "H -1.049 -0.320 -1.939", "H -2.259 -1.355 0.909", "H -2.556 0.797 2.998", "H 1.713 1.681 -0.852", "H -1.915 0.392 -0.706", "H 0.519 0.438 2.071", "H -1.366 1.185 1.990", "H -3.882 1.685 -0.392", "H -3.168 1.119 0.879", "H -1.051 -2.455 1.334", "H 0.848 1.809 0.446"], "intermediate 1": ["N 1.890 -1.647 -1.368", "B 1.171 -0.378 -1.465", "N 0.644 0.014 -2.739", "N 0.936 0.390 -0.283", "B -0.045 1.515 -0.061", "N -1.574 0.967 -0.243", "N 0.050 2.013 1.392", "O -0.272 -3.256 -0.336", "O -1.678 -1.513 1.385", "O -0.335 0.016 3.140", "O 0.015 2.570 -1.098", "H 2.535 -1.766 -0.590", "H 2.281 -2.047 -2.218", "H 0.872 -0.473 -3.598", "H -1.747 0.129 0.336", "H 1.273 -0.041 0.574", "H -1.742 0.697 -1.217", "H -2.281 1.670 -0.003", "H 0.987 2.379 1.577", "H -0.588 2.792 1.571", "H -0.734 -2.645 0.278", "H 0.470 -2.723 -0.716", "H 0.203 0.916 -2.877", "H -1.175 -1.034 2.100", "H -0.169 0.800 2.490", "H 0.545 -0.319 3.368", "H -2.464 -1.879 1.817", "H 0.932 2.854 -1.215"], "saddle 2": ["N -1.905 1.000 -2.265", "B -1.488 0.372 -1.061", "N -2.410 0.015 -0.044", "N -0.039 0.070 -0.863", "B 0.810 0.857 0.201", "N 0.846 2.418 -0.312", "N 0.194 0.780 1.584", "O 2.206 0.481 0.168", "O 0.211 -2.382 -0.327", "O 2.648 -2.283 0.627", "O -0.543 -1.821 2.243", "H -2.877 1.190 -2.486", "H -1.256 1.286 -2.990", "H -3.408 0.178 -0.126", "H -2.145 -0.518 0.777", "H -0.382 -2.224 1.359", "H 1.431 2.984 0.312", "H 1.238 2.509 -1.255", "H -0.244 -0.878 2.085", "H 0.794 1.220 2.283", "H -0.723 1.224 1.658", "H 2.351 -0.457 0.411", "H 0.070 -1.162 -0.610", "H 1.727 -2.430 0.245", "H 0.450 0.169 -1.757", "H 2.575 -2.534 1.559", "H -0.083 2.851 -0.326", "H -0.047 -2.917 -1.092"], "intermediate 2": ["N -1.885 1.280 -2.071", "B -1.519 0.384 -1.041", "N -2.428 -0.183 -0.127", "N -0.049 0.034 -0.896", "B 0.838 0.874 0.159", "N 0.841 2.396 -0.419", "N 0.210 0.805 1.527", "O 2.212 0.478 0.103", "O 0.295 -2.613 -0.199", "O 2.642 -2.188 0.701", "O -0.713 -1.797 2.116", "H -2.844 1.569 -2.234", "H -1.226 1.644 -2.752", "H -3.421 0.021 -0.143", "H -2.136 -0.795 0.630", "H -0.410 -2.243 1.274", "H 1.440 2.980 0.174", "H 1.215 2.459 -1.374", "H -0.349 -0.878 1.998", "H 0.820 1.206 2.241", "H -0.695 1.272 1.609", "H 2.361 -0.451 0.397", "H 0.053 -0.995 -0.644", "H 1.715 -2.448 0.330", "H 0.415 0.121 -1.806", "H 2.608 -2.399 1.646", "H -0.087 2.832 -0.426", "H 0.096 -3.364 -0.774"], "saddle 3": ["N 0.156 -1.869 -1.531", "B 0.753 -0.603 -1.346", "N 2.045 -0.255 -1.787", "N -0.048 0.445 -0.596", "B 0.121 0.521 1.029", "N -0.357 -0.869 1.575", "N 1.572 0.875 1.326", "O -0.727 1.583 1.537", "O -2.918 0.045 -1.133", "O 2.596 2.704 -0.428", "O -2.751 -1.414 1.027", "H 0.626 -2.635 -2.001", "H -0.789 -2.085 -1.232", "H 2.461 0.651 -1.591", "H 2.655 -0.903 -2.274", "H 0.208 1.380 -0.929", "H -0.273 -0.869 2.595", "H 0.236 -1.637 1.250", "H 1.679 1.165 2.300", "H 2.198 2.066 0.252", "H -1.555 -1.171 1.298", "H -2.927 -0.537 -0.304", "H -1.058 0.343 -0.807", "H -3.461 0.815 -0.911", "H -1.666 1.366 1.457", "H 1.835 3.165 -0.809", "H -2.817 -2.362 0.842", "H 2.208 0.087 1.193"], "intermediate 3": ["N 1.023 -2.326 1.282", "B -0.101 -1.539 0.958", "N -1.408 -2.036 0.783", "N 0.115 -0.047 0.773", "B 0.509 0.483 -0.746", "N 0.643 1.993 -0.630", "N -0.648 0.100 -1.665", "O 1.808 -0.150 -1.081", "O -3.019 0.539 -0.431", "O 3.635 -0.215 0.951", "O -1.716 2.895 0.508", "H 1.958 -1.940 1.365", "H 0.977 -3.334 1.389", "H -2.186 -1.444 0.507", "H -1.635 -3.022 0.852", "H -0.722 0.472 1.054", "H 0.756 2.426 -1.550", "H -0.834 2.631 0.101", "H -2.157 0.374 -0.955", "H -0.638 -0.891 -1.916", "H 1.469 2.264 -0.092", "H 1.705 -1.080 -1.330", "H -3.705 0.674 -1.101", "H 0.861 0.276 1.398", "H 3.229 0.290 1.670", "H 2.980 -0.161 0.208", "H -2.303 2.155 0.247", "H -0.596 0.613 -2.548"], "saddle 4": ["N 2.435 -2.089 -1.307", "B 1.570 -1.192 -1.992", "N 0.640 -1.640 -2.970", "N 1.601 0.240 -1.639", "B 0.305 0.764 -0.094", "N 0.792 -0.046 1.042", "N -1.021 0.410 -0.654", "O 0.638 2.137 0.001", "O -3.084 0.090 3.144", "O -3.169 1.460 0.718", "O -0.351 0.509 3.492", "H 2.425 -3.092 -1.456", "H 3.092 -1.786 -0.598", "H 0.518 -2.616 -3.215", "H -0.003 -1.015 -3.444", "H 2.499 0.567 -1.281", "H 0.051 0.307 2.589", "H 1.773 0.124 1.264", "H -1.180 -0.594 -0.740", "H -2.956 2.391 0.885", "H 0.680 -1.051 0.911", "H 0.100 -0.089 4.106", "H 1.313 0.865 -2.393", "H -3.185 0.574 2.292", "H 0.203 2.674 -0.675", "H -2.360 1.090 0.243", "H -2.124 0.187 3.341", "H -1.201 0.822 -1.571"], "the products' complex": ["N 1.064 -1.950 -0.655", "B 1.139 -1.727 0.772", "N 2.288 -1.062 1.329", "N 0.003 -2.032 1.604", "B -0.899 0.984 -1.862", "N -1.960 0.034 -1.619", "N -1.177 2.333 -2.201", "O -1.968 0.072 1.269", "O 0.430 0.610 -1.714", "O 1.764 1.696 0.516", "O -0.568 2.397 1.913", "H 0.368 -2.606 -1.004", "H 1.936 -2.039 -1.173", "H 2.437 -1.085 2.335", "H 3.170 -1.087 0.822", "H 0.128 -2.068 2.613", "H -1.758 -0.958 -1.718", "H -2.899 0.253 -1.943", "H -2.115 2.692 -2.338", "H -0.447 3.032 -2.289", "H -1.279 -0.618 1.429", "H -2.041 0.092 0.283", "H 0.567 -0.315 -1.380", "H -0.656 -2.741 1.289", "H 1.966 0.808 0.894", "H 1.331 1.469 -0.335", "H 0.284 2.215 1.456", "H -1.109 1.599 1.708"], "saddle 5": ["N -0.523 2.089 1.596", "B -0.601 0.642 1.757", "N -0.374 0.092 3.058", "N -0.830 -0.224 0.634", "B -0.906 0.037 -0.810", "N -1.477 1.337 -1.240", "N -1.146 -1.218 -1.636", "O 0.905 0.316 -1.402", "O 0.364 -3.358 -1.038", "O 1.873 2.363 0.179", "O 2.468 -1.766 -0.526", "H -1.030 2.507 0.820", "H -0.601 2.661 2.434", "H -0.219 0.662 3.882", "H -0.338 -0.905 3.239", "H -0.734 -1.212 0.855", "H -1.745 1.382 -2.221", "H -2.266 1.657 -0.681", "H -1.101 -1.022 -2.638", "H -2.101 -1.545 -1.468", "H 1.870 3.246 -0.220", "H 1.492 -0.429 -1.114", "H -0.031 -3.756 -0.247", "H 1.769 -2.457 -0.682", "H 1.067 2.341 0.768", "H 1.252 1.104 -0.915", "H 3.196 -1.999 -1.122", "H -0.230 -2.549 -1.262"], "intermediate 4": ["N -0.499 -1.750 1.366", "B -0.750 -0.359 1.725", "N -0.907 -0.040 3.114", "N -0.777 0.676 0.736", "B -0.464 0.704 -0.721", "N -0.722 2.090 -1.308", "N -0.912 -0.519 -1.512", "O 1.232 0.623 -0.931", "O 0.828 -2.598 -1.940", "O 1.493 3.305 -0.355", "O 2.101 -1.578 0.286", "H -0.775 -2.062 0.439", "H -0.706 -2.462 2.062", "H -0.926 -0.742 3.846", "H -1.012 0.908 3.456", "H -0.864 1.608 1.134", "H -0.692 2.103 -2.329", "H -1.644 2.440 -1.042", "H -1.021 -0.295 -2.503", "H -1.831 -0.838 -1.201", "H 1.364 3.530 0.578", "H 1.634 -0.149 -0.428", "H 0.359 -3.430 -1.776", "H 1.850 -2.099 -0.513", "H 0.576 3.022 -0.693", "H 1.626 1.459 -0.589", "H 1.287 -1.678 0.848", "H 0.152 -1.867 -1.746"], "saddle 6": ["N -0.517 2.079 1.593", "B -0.574 0.632 1.798", "N -0.426 0.122 3.129", "N -0.715 -0.250 0.680", "B -0.687 0.045 -0.789", "N -1.416 1.309 -1.178", "N -1.046 -1.254 -1.588", "O 0.830 0.323 -1.303", "O 0.310 -3.289 -0.985", "O 1.847 2.285 0.172", "O 2.366 -1.726 -0.749", "H -1.001 2.412 0.759", "H -0.686 2.680 2.397", "H -0.336 0.718 3.944", "H -0.382 -0.868 3.341", "H -0.629 -1.237 0.911", "H -1.432 1.466 -2.187", "H -2.388 1.297 -0.868", "H -0.956 -1.102 -2.596", "H -2.033 -1.476 -1.432", "H 1.875 3.156 -0.253", "H 1.455 -0.451 -1.116", "H -0.003 -3.609 -0.127", "H 1.630 -2.426 -0.814", "H 1.056 2.317 0.790", "H 1.225 1.109 -0.818", "H 3.000 -1.944 -1.448", "H -0.367 -2.317 -1.264"]}, "run_times": ["search by a learned potential (OrbMol-v2) plus a model of solvation (28 atoms): 777 s on 32 vCPUs (AMD EPYC).", "convergence of saddles, with the descents to their ends, by B3LYP-D4 in C-PCM water, in PySCF, 9 runs (28 atoms): 227 to 1,456 s each on 8 vCPUs (AMD EPYC).", "relaxation of the lowest candidates by B3LYP-D4 in C-PCM water, in PySCF, 6 runs (28 atoms): 216 to 550 s each on 8 vCPUs (AMD EPYC, Intel Xeon).", "vibrations by B3LYP-D4 in C-PCM water, in PySCF, 12 runs (28 atoms): 632 to 1,608 s each on 16 vCPUs (AMD EPYC, Intel Xeon).", "def2-TZVPD single points in PySCF, in four functionals in SMD water, and in ωB97M-V also in C-PCM and a vacuum, 21 runs (3 to 28 atoms): 18 to 1,014 s each on 4 vCPUs (AMD EPYC, Intel Xeon).", "search by a learned potential (OrbMol-v2) plus a model of solvation, 2 runs (12 to 16 atoms): 234 to 287 s each on 16 vCPUs (AMD EPYC).", "relaxation of the lowest candidates by B3LYP-D4 in C-PCM water, in PySCF, 5 runs (3 to 16 atoms): 17 to 133 s each on 4 vCPUs (AMD EPYC, Intel Xeon).", "vibrations by B3LYP-D4 in C-PCM water, in PySCF, 5 runs (3 to 16 atoms): 7 to 451 s each on 4 vCPUs (AMD EPYC, Intel Xeon).", "search by a learned potential (OrbMol-v2) plus a model of solvation, 3 runs (3 to 10 atoms): 10 to 273 s each on 4 vCPUs (AMD EPYC, Intel Xeon)."]}